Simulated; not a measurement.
{"formula": "Cr3Ta8O24", "space_group": "Pmm2", "property": "orbital make-up of the electronic states", "method": {"name": "r²SCAN+U (U = 1 eV on Cr), with Löwdin's projections of the states", "program": "our DFT code", "known_error": "In our tests on eleven compounds of Cr to Ni, VASP's U, which acts on other orbitals than our DFT code's, gave the d states 1 to 9 points more of the valence edge, in one made the lowest empty state another band's, and moved the d states' centre up by up to 0.4 eV and the anion's p down by up to 0.6 in the five where those were compared, while another choice of orbitals often changes a share by 10 to 60% of itself."}, "notes": ["Our DFT code projects the states on free atoms' orbitals, made orthogonal by Löwdin's method, and our own script averages over energy, so counts and shares are approximate.", "A shell's centre is the mean energy of the middle 80% of its filled states, over all its element's atoms, and its marks are the means around their 10% and 90% points. Its count includes its share of the bonds, so a formally empty shell has one too.", "What a shell has below the lowest energy that is counted, as in the 2s bands of N, O and F, is left out, so its count can be short.", "Energies are from the Fermi level, and states are counted down to −12 eV. A shell may have gaps between its marks, so its centre is a mean and needn't be a level. Weight in a distant band can pull a mark far out, and the centre too.", "The U lowers the filled states of the shell that it acts on and raises the empty ones, so these figures depend on its size.", "Densities of states are of both spins, and are converged to about 5%, except beside narrow peaks and in dips. Those at the Fermi level are averaged over about 0.1 eV, so beside a steep edge they take in its tail.", "The rest of the states lies in shells that aren't named, such as most elements' outer s, or in no orbital, as between the atoms. Most metals' empty p shells aren't projected on, so their neighbours' counts and shares take in part of that weight.", "These states are calculated without spin–orbit coupling, which would split Ta 5d.", "The remaining notes are on the crystal's structure and ground state.", "r²SCAN+U can choose the wrong magnetic order, or give one to a crystal that really has none."], "caution": "The crystal's structure or ground state is in some doubt; see the notes after the results.", "structure": {"cell": {"a": 6.675, "b": 6.674, "c": 9.111}, "sites": [["Cr", "1a", 0, 0, 0], ["Cr", "1b", 0, 0.5, 0.4947], ["Cr", "1c", 0.5, 0, 0.5003], ["Ta", "1a", 0, 0, 0.3335], ["Ta", "1a", 0, 0, 0.6669], ["Ta", "1b", 0, 0.5, 0.162], ["Ta", "1b", 0, 0.5, 0.8275], ["Ta", "1c", 0.5, 0, 0.1691], ["Ta", "1c", 0.5, 0, 0.8066], ["Ta", "1d", 0.5, 0.5, 0.3629], ["Ta", "1d", 0.5, 0.5, 0.9902], ["O", "2e", 0.1946, 0, 0.4986], ["O", "2e", 0.195, 0, 0.8309], ["O", "2e", 0.1983, 0, 0.168], ["O", "2f", 0.2853, 0.5, 0.484], ["O", "2f", 0.2876, 0.5, 0.8557], ["O", "2f", 0.3022, 0.5, 0.1665], ["O", "2g", 0, 0.2988, 0.3279], ["O", "2g", 0, 0.301, 0.6659], ["O", "2g", 0, 0.3025, 0.0017], ["O", "2h", 0.5, 0.1898, 0.6641], ["O", "2h", 0.5, 0.1968, 0.0038], ["O", "2h", 0.5, 0.197, 0.3265]], "relaxed_in": "r²SCAN+U (U = 1 eV on Cr)", "starting_structure": "a calculated one from the Materials Project"}, "values": {"filled_shells": {"Cr 3d": {"electrons_per_atom": 4.1, "centre_eV": -4.28, "lower_mark_eV": -7.5, "upper_mark_eV": -2.3}, "Ta 5d": {"electrons_per_atom": 2.3, "centre_eV": -6.96, "lower_mark_eV": -8.6, "upper_mark_eV": -4.2}, "O 2p": {"electrons_per_atom": 4.9, "centre_eV": -5.82, "lower_mark_eV": -8.2, "upper_mark_eV": -3.8}}, "states_at_the_fermi_level_per_eV_per_atom": 0.04, "mean_states_per_eV_per_atom_in_ranges_from_the_fermi_level": {"−1.5 to 0 eV": 0.019, "−0.3 to 0 eV": 0.046, "0 to 0.3 eV": 0.072, "0 to 1.5 eV": 0.4}, "shares_at_the_fermi_level_percent": {"Ta 5d": 49, "Cr 3d": 31, "O 2p": 14, "the rest": 6}, "states_at_the_fermi_level_per_eV_per_atom_of_its_element": {"Cr 3d": 0.15, "Ta 5d": 0.085, "O 2p": 0.008}}, "ground_state": {"method": "r²SCAN+U", "program": "our DFT code", "energy_above_hull_meV_per_atom": 51, "magnetic_order": "ferrimagnetic", "kind_of_order_is_decided_in_this_method": false}, "notes_on_the_results": {"notes": ["Within 1.5 eV of the Fermi level the density of states, per eV and atom and averaged over about 0.1 eV, is highest (0.60) at +1.00 eV. Unaveraged, it is under 0.002, as in a gap or a very light band, from about −1.93 to −0.63 eV.", "The remaining notes are on the crystal's structure and ground state.", "The lowest calculated mixture of competing phases rests on the fitted energy of Cr, with which that metal's compounds are usually off by 0.1 eV for each of its atoms, and seldom by over 0.3. Alloys and other metal-rich compounds of Cr are left out in r²SCAN+U, and one of them might lower the mixture.", "The magnetic order is undecided, since the lowest states are too close to rank with confidence.", "The electrons with a U may settle in several states, and this is the lowest that a search found in this cell.", "The ground state's Fermi level lies about 0.6 eV above a gap of about 1.3 eV, with 1 electron between them for every 35 atoms.", "The crystal comes out as a metal with its U, which suits insulators: a U favours moments, and an order of charges or orbitals that would open a gap can be missed."]}, "run_times": {"this_property": ["Our DFT code, r²SCAN+U single point with density of states (35 atoms, 144 k-points, 800-point k-mesh for the density of states, spin-polarised): 9.5 min on 16 vCPUs (AMD EPYC)."]}}